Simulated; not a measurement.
{"formula": "Mg5Pt2Bi2", "space_group": "Cmce", "property": "orbital make-up of the electronic states", "method": {"name": "r²SCAN, with Löwdin's projections of the states", "program": "our DFT code", "known_error": "In our tests on 61 crystals, our DFT code and VASP agreed within 0.05 eV on a centre and 1 point on a share nine times in ten, but another choice of orbitals often changes a share by 10 to 60% of itself, and typically moves a centre by 0.1 eV, or by 0.3 for an early metal's d and 0.7 for a metal's p."}, "notes": ["Our DFT code projects the states on free atoms' orbitals, made orthogonal by Löwdin's method, and our own script averages over energy, so counts and shares are approximate.", "A shell's centre is the mean energy of the middle 80% of its filled states, over all its element's atoms, and its marks are the means around their 10% and 90% points. Its count includes its share of the bonds, so a formally empty shell has one too.", "Energies are from the Fermi level, and states are counted down to −12 eV, or −17 for Bi 6s and Bi 6p. A shell may have gaps between its marks, so its centre is a mean and needn't be a level. Weight in a distant band can pull a mark far out, and the centre too.", "Densities of states are of both spins, and are converged to about 5%, except beside narrow peaks and in dips. Those at the Fermi level are averaged over about 0.1 eV, so beside a steep edge they take in its tail.", "These states are calculated without spin–orbit coupling, which would split Bi 6p and Pt 5d."], "caution": "Some of these results are doubtful; see the notes after them.", "structure": {"cell": {"a": 15.042, "b": 7.17, "c": 7.281}, "sites": [["Mg", "4a", 0, 0, 0], ["Mg", "16g", 0.1115, 0.1591, 0.3391], ["Pt", "8f", 0, 0.138, 0.6351], ["Bi", "8d", 0.2125, 0, 0]], "relaxed_in": "r²SCAN", "starting_structure": "a calculated one from the Alexandria database"}, "values": {"filled_shells": {"Pt 5d": {"electrons_per_atom": 9.5, "centre_eV": -3.2, "lower_mark_eV": -4.4, "upper_mark_eV": -1.9}, "Bi 6s": {"electrons_per_atom": 1.9, "centre_eV": -10.98, "lower_mark_eV": -11.8, "upper_mark_eV": -7.2}, "Bi 6p": {"electrons_per_atom": 4.2, "centre_eV": -2.45, "lower_mark_eV": -4.7, "upper_mark_eV": -0.5}}, "states_at_the_fermi_level_per_eV_per_atom": 0.27, "mean_states_per_eV_per_atom_in_ranges_from_the_fermi_level": {"−1.5 to 0 eV": 0.39, "−0.3 to 0 eV": 0.28, "0 to 0.3 eV": 0.29, "0 to 1.5 eV": 0.34}, "shares_at_the_fermi_level_percent": {"Bi 6p": 44, "Pt 5d": 10, "Bi 6s": 1, "the rest": 45}, "states_at_the_fermi_level_per_eV_per_atom_of_its_element": {"Pt 5d": 0.13, "Bi 6s": 0.013, "Bi 6p": 0.54}}, "ground_state": {"method": "r²SCAN", "program": "our DFT code", "energy_above_hull_meV_per_atom": 87, "magnetic_order": "none"}, "notes_on_the_results": {"notes": ["Within 1.5 eV of the Fermi level the density of states, per eV and atom and averaged over about 0.1 eV, is highest (0.53) at −1.40 eV. Within 1.5 eV of the Fermi level it is lowest (0.24) at −1.15 eV.", "The rest of the states lies in shells that aren't named, such as most elements' outer s, or in no orbital, as between the atoms. At the Fermi level it is so large that the named shells are a poor description. Most metals' empty p shells aren't projected on, so their neighbours' counts and shares take in part of that weight."]}, "run_times": {"this_property": ["Our DFT code, r²SCAN single point with density of states (18 atoms, 180 k-points, 900-point k-mesh for the density of states): 39 s on 16 vCPUs (AMD EPYC)."]}}